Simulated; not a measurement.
{"formula": "Rb3K2TlBr6", "space_group": "C2/m", "property": "effective masses", "method": {"name": "r²SCAN+rVV10 without spin–orbit coupling or phonons, as the bare bands' conductivity masses, averaged over each edge's carriers at 300 K", "program": "The DFT code and BoltzTraP2 26.3.1"}, "notes": ["A carrier's mass is the harmonic mean over directions.", "The distance to the next band is the least at one k-point, among the states within 0.1 eV of the edge.", "Spin–orbit coupling on its heavy atoms can change the masses markedly.", "Coordinates of k are in the reciprocal axes of the conventional cell.", "The remaining notes are on the crystal's structure and ground state.", "Without spin–orbit coupling, the gap in r²SCAN+rVV10 of a halide of Tl or Pb is typically about 10% too narrow.", "With spin–orbit coupling a gap in r²SCAN+rVV10 is usually too narrow, so it needn't be nearer the real one than the gap without."], "caution": "Some of these results are doubtful; see the notes after them.", "values": {"electron_mass_mₑ": 0.73, "electron_masses_by_direction_mₑ": {"along b": 0.38, "along c": 0.71, "normal to the bc plane": 28}, "electron_density_of_states_mass_mₑ": 1.4, "effective_density_of_conduction_states_at_300_K_per_cm3": 4.3e+19, "conduction_bottom_at": "zone-boundary point k = (1, 0, −0.5)", "distance_to_the_next_conduction_band_eV": 0.42, "hole_mass_mₑ": 5.5, "hole_masses_by_direction_mₑ": {"along c": 3.7, "along b": 4.0, "normal to the bc plane": 42}, "hole_density_of_states_mass_mₑ": 9.1, "effective_density_of_valence_states_at_300_K_per_cm3": 6.9e+20, "valence_top_at": "zone-boundary point k = (1, 0, −0.5)", "distance_to_the_next_valence_band_eV": 0.65}, "structure": {"cell": {"a": 20.643, "b": 4.736, "c": 9.49, "beta": 103.11}, "sites": [["Rb", "2a", 0, 0, 0], ["Rb", "4i", 0.3349, 0, 0.6655], ["K", "4i", 0.3327, 0, 0.1654], ["Tl", "2c", 0, 0, 0.5], ["Br", "4i", 0.1656, 0, 0.5928], ["Br", "4i", 0.1692, 0, 0.0774], ["Br", "4i", 0.496, 0, 0.2527]], "relaxed_in": "r²SCAN+rVV10", "starting_structure": "a calculated one from the Alexandria database"}, "ground_state": {"method": "r²SCAN+rVV10", "program": "dft", "energy_above_hull_meV_per_atom": 10, "magnetic_order": "none"}, "notes_on_the_results": {"on_the_method": {"known_error": "We have no test on bands as narrow as its holes', whose masses depend strongly on the functional, and whose real carriers often hop as small polarons."}}, "run_times": {"this_property": ["r²SCAN+rVV10 single point with band energies, 5 runs (12 atoms, 25 k-points): from 7 s (bands at 229 k-points) to 11 s (bands at 40 k-points) on 16 vCPUs, summing to 47 s.", "BoltzTraP2, band interpolation and Boltzmann transport (12 atoms, 3 bands, 502 irreducible k-points): 4 s on 4 vCPUs (Intel Xeon).", "Together these used 13 vCPU-minutes."]}}